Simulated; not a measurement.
{"formula": "TiSnTe4", "space_group": "P2/m", "property": "relaxed structure and formation energy", "method": {"name": "r²SCAN+rVV10", "program": "dft", "known_error": "On layered crystals in our tests, it missed measured formation enthalpies by 0.08 eV per atom and volumes by 1.9% on average. Its competing phases and elements may have used any of our builds. Put on one zero, their energies agreed within 0.13 meV per atom in nine of ten, but about one magnetic run in fifty ended in another state."}, "notes": ["The values with spin–orbit coupling rest on a further run, with no atom moved. All the others leave it out.", "The hull is built from a list of measured and predicted phases of these elements, in the same method. Most of those were relaxed by a learned potential and then loosely by DFT, which in a few left the potential's cell as it was.", "In our tests the cohesive energies of 22 transition metals missed by 0.4 eV per atom on average, and a compound carries its elements' errors in proportion.", "The states at the Fermi level are averaged over about 0.1 eV.", "A label such as Te1 counts that element's sites, in the structure's order.", "The formation energy is relative to ω-Ti (lower in r²SCAN+rVV10 than its usual form), grey Sn and trigonal Te.", "Our list of phases has no other structure of this formula, so none was compared."], "values": {"formation_energy_eV_per_atom": -0.456, "energy_above_hull_meV_per_atom": 57, "cohesive_energy_eV_per_atom": 3.52, "band_gap_eV": 0.0, "states_at_fermi_level_per_eV_per_atom": 0.35, "unenhanced_sommerfeld_coefficient_mJ_per_K2_per_mol_of_atoms": 0.83, "density_g_per_cm3": 6.13, "volume_Å3_per_atom": 30.56, "magnetic_order": "none", "formation_energy_with_spin_orbit_eV_per_atom": -0.457, "band_gap_with_spin_orbit_eV": 0.0, "states_at_fermi_level_with_spin_orbit_per_eV_per_atom": 0.32, "dimensions_of_bonding": 2, "is_polar": false, "nearest_neighbours_Å": {"Ti–Te": 2.77, "Sn–Te": 2.95}, "neighbours": {"Ti": "6 Te (2 at 2.77 and 4 at 2.79 Å) [TiTe₆ octahedron]", "Sn": "6 Te (4 at 2.95 and 2 at 2.99 Å) [SnTe₆ octahedron, angles 82 to 98°]", "Te1": "1 Ti at 2.77 Å and 2 Sn at 2.95 Å", "Te2": "2 Ti at 2.79 Å and 1 Sn at 2.99 Å"}, "shortest_distances_of_other_pairs_Å": {"Ti–Ti": 3.87, "Sn–Sn": 3.87}, "lowest_mixture_of_other_formulas": [{"formula": "TiTe2", "space_group": "P-3m1", "share_of_atoms": 0.5, "formation_energy_eV_per_atom": -0.83, "structure_is_from": "the Materials Project"}, {"formula": "Sn3Te4", "space_group": "R-3m", "share_of_atoms": 0.389, "formation_energy_eV_per_atom": -0.252, "structure_is_from": "Alexandria"}, {"formula": "Te", "share_of_atoms": 0.111}], "energy_above_that_mixture_meV_per_atom": 57}, "structure": {"cell": {"a": 7.007, "b": 3.872, "c": 7.238, "beta": 110.96}, "sites": [["Ti", "1a", 0, 0, 0], ["Sn", "1f", 0, 0.5, 0.5], ["Te", "2m", 0.2601, 0, 0.7875], ["Te", "2n", 0.2529, 0.5, 0.2439]], "relaxed_in": "r²SCAN+rVV10", "before_relaxation": {"source": "a calculated one from the Alexandria database", "space_group": "P2/m", "cell": {"a": 7.1, "b": 3.907, "c": 7.378, "beta": 113.13}, "sites": [["Ti", "1a", 0, 0, 0], ["Sn", "1f", 0, 0.5, 0.5], ["Te", "2m", 0.2635, 0, 0.8038], ["Te", "2n", 0.2512, 0.5, 0.2483]]}}, "notes_on_the_results": {"notes": ["DFT reaches this structure both by itself and after a learned potential has taken the relaxation's first steps. No distortion of lower symmetry was looked for, except any that an order of spins or orbitals brings, so the crystal may be unstable against one.", "Through its 6 Te, Ti shares edges with 2 Ti and 4 Sn. Through its 6 Te, Sn shares edges with 4 Ti and 2 Sn.", "The strongest bonds, judged by their lengths, form layers, and the shortest contact between those is Te–Te at 3.66 Å.", "No lower state came from starting with parallel or opposed spins."]}, "run_times": {"relaxation_and_ground_state": ["The learned potential PET-MAD, first guess at the structure, which DFT may not use (6 atoms): 14 s on 4 vCPUs (AMD EPYC).", "r²SCAN+rVV10 single point, 6 runs (6 atoms): from 8 s (200 k-points, light settings) to 11 s (180 k-points, light settings) on 4 vCPUs (AMD EPYC), summing to 59 s.", "r²SCAN+rVV10 single point, 7 runs (spin-polarised, light settings): from 7 s (6 atoms, 180 k-points) to 12 s (12 atoms, 90 k-points) on 16 vCPUs (AMD EPYC), summing to 68 s.", "r²SCAN+rVV10 relaxation, 2 runs (6 atoms): 15 s (200 k-points, 9 steps) and 20 s (480 k-points, 7 steps) on 16 vCPUs (AMD EPYC).", "r²SCAN+rVV10 relaxation, 2 runs (6 atoms, 80 k-points): 12 s (4 steps) and 13 s (5 steps) on 4 vCPUs (AMD EPYC).", "r²SCAN+rVV10 single point with band energies (6 atoms, 250 k-points, bands at 339 k-points): 9 s on 16 vCPUs (AMD EPYC).", "r²SCAN+rVV10 single point with density of states (6 atoms, 96 k-points, 768-point k-mesh for the density of states): 8 s on 16 vCPUs (AMD EPYC).", "r²SCAN+rVV10+SOC single point with density of states (6 atoms, 96 k-points, 768-point k-mesh for the density of states): 22 s on 16 vCPUs (AMD EPYC).", "Together these used 44 vCPU-minutes."]}}